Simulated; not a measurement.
{"property": "core-level binding energies and their shifts (XPS)", "surface": "Si₀.₅Ge₀.₅(100), with OH on each dimer's Si and H on its Ge, on alternate sides of the row", "species": "What this step leaves on the surface.", "step": "First ligand exchange, on Si₀.₅Ge₀.₅(100), with OH on each dimer's Si and H on its Ge, on alternate sides of the row: ZnEt₂ binds at O–H and loses Et as C₂H₆", "equation": "O–H* + ZnEt₂ → O–ZnEt* + C₂H₆", "notation": "A star marks what is bound to the surface. Et is ethyl.", "molecules": ["ZnEt₂, diethylzinc (DEZ)", "C₂H₆, ethane"], "structure_from": "r²SCAN+rVV10 in our DFT code relaxed it, after a search with a learned potential. In that functional the step's energy is -1.46 eV, where a negative one is downhill. That doesn't show that the step occurs, and the product may have lower forms.", "series": ["Core levels after a step on several surfaces: ZnEt₂ binds at X–H and loses Et as C₂H₆, changing the surface"], "slab": "The slab was cut from the bulk crystal, with 7 atomic layers and an H-capped back. The lowest 2 layers and their H are held. The best arrangements from annealing with the learned potential PET-MAD-S were at most 0.01 eV lower in DFT. Here its cell has 28 Si, 28 Ge, 4 O, 28 H, Zn and 2 C in all, on 1.22 nm², which makes 0.82 of the added species per nm². The alloy is one random arrangement, with each layer half Ge and every dimer Si–Ge, whereas Ge gathers at a real face.", "definition": "A binding energy is the energy that takes one electron out of that atom's core shell, with the other electrons relaxed and the nuclei held, as in the main line of an X-ray photoelectron spectrum (XPS). It counts from the clean face's vacuum level, with the substrate's own lines held where they are on the clean face, as spectra are aligned in practice. A measured spectrum counts from the sample's Fermi level, and so lies several eV lower, so it's the distances between the lines here, the substrate's included, that compare with one. A shift is this line less the other, so that a positive one is a higher binding energy. Its initial-state part is the change in the depth of the shell's Kohn–Sham level without a hole, and its final-state part is the rest, which is negative where the hole is better screened. Satellites, multiplets and vibrations are left out.", "method": "Plane-wave PAW DFT in VASP 6.6.1, in r²SCAN, HSE06 and PBEsol, all on that one structure, with a cutoff of 450 eV, real-space projectors, Gaussian smearing of 0.05 eV, a shifted 2×2 mesh, and the Coulomb kernel cut off across the vacuum. The PAW files are Si_GW, Ge_d, O, H, Zn and C. Each energy is the difference of two self-consistent total energies, with and without the hole (ΔSCF). The hole is spherical and has no spin, and the rest of the core is frozen. The runs have no spin. The electron leaves the slab. Our own classical correction turns the thin slab, with a hole in every cell, into a thick solid with one hole. It treats the hole as a charge in a layered dielectric (after Komsa and Pasquarello, Phys. Rev. Lett. 110, 095505, 2013), whose permittivity is the slab's own answer to a field in r²SCAN. With a hole the bands' fillings are held, with few or no empty bands, so VASP's warnings of too few bands and of their order are expected. The energy is minimised until a step gains under 3 meV, or for at most 16 steps (twice, if those still gain over 30), in PBEsol from the ground state's orbitals, and then in each other functional from the last one's. That aims at the state which grows out of the ground state, though where the hole pulls an empty level down, electrons can drift into it. Ge's 3d shell is in the valence, so a hole in its 3p shell stands in for one in 3d. HSE06 took one point of that mesh, plus r²SCAN's change from there to the whole mesh. Charges are Bader's, from critic2, and count the hole's own. They're only a rough guide to a shift, since a hole makes its atom's basin swell, and the border between two atoms of one element moves easily. So a species' gain of Bader electrons overstates what the hole draws from the slab, most of all where its atom is bonded to the surface. A bond here is a distance within about 0.4 Å of the sum of two covalent radii.", "scale": "The calculation gives only differences, so each functional is made to match one measured line of each element, which no shift depends on: Zn 2p3/2 at 1021.8 eV from the Fermi level in zinc (as given by the X-Ray Data Booklet), with HSE06 made to match r²SCAN on ZnMe2 gas instead; C 1s at 290.84 eV in CH4 gas (as given by Wang and Chong, 2025); O 1s at 539.9 eV in H2O gas (as given by Ozaki et al., 2016); Ge 3d5/2 at 36.85 eV in GeH4 gas (our estimate from the unresolved doublet's 36.9 eV in Perry and Jolly, 1973, on a later calibration); Si 2p3/2 at 107.1 eV in SiH4 gas (our estimate from the 107.3 eV that Ozaki et al., 2016 give for Si 2p, which we take for the doublet's centre). ", "known_errors": "Our lab check was on bare and ended faces of Si, Ge, diamond and SiC, small organic molecules on Si and Ge, and bare III–V faces. r²SCAN missed 31 measured shifts between two lines of one element in one sample by 0.12 eV on average, or 25% of their mean size (HSE06 by 0.12 eV and PBEsol by 0.14 eV), and by 0.6 at most, and had the right sign in 24 of the 25 of 0.2 eV or more. It missed 6 distances between lines of unlike elements by 0.17 eV on average, or 0.06% (HSE06 by 0.16 eV and PBEsol by 0.24 eV), and by 0.3 at most. In a change of those from one species or surface to another it missed by 0.23 eV, or 25% of the changes' mean size. That met our own marks. It had no case like this one, with such a species on this sort of substrate, so these values' errors may be larger. The scale of Zn is set in a metallic crystal, and carries over to other materials less well. On such scales r²SCAN's binding energies of gases were off from measurements by -0.1 to +0.1 eV for Sn, -1.2 to -0.3 eV for Ti, -1.1 to -0.3 eV for Cr, +0.3 to +0.4 eV for Fe and +0.2 to +0.9 eV for Co (at most 0.3%), and no other element was tested. A distance between such a line and another element's has that error too, and shifts between like compounds should be surer. On the molecules by which we chose the PAW files, r²SCAN's shifts differed on average from those of all-electron PySCF, whose whole core relaxes, by 0.14 eV for Zn (6%; 3 molecules; 0.29 eV in the final-state part alone), 0.05 eV for C (1%; 10 molecules; 0.03 eV in the final-state part alone), 0.03 eV for O (2%; 8 molecules; 0.05 eV in the final-state part alone), 0.04 eV for Ge (1%; 5 molecules; 0.10 eV in the final-state part alone) and 0.18 eV for Si (7%; 6 molecules; 0.11 eV in the final-state part alone). In tests on a few insulators and semiconductors, a line moved by 0.03 eV on average and 0.16 at most with the holes twice as far apart, at the same coverage (21 holes, in PBEsol); by 0.03 eV on average and 0.10 at most with a thicker slab (9 holes, in PBEsol); by 0.01 eV on average and 0.08 at most with a finer k-mesh (15 holes, in PBEsol); by 0.03 eV on average and 0.13 at most with a cutoff of 600 eV and exact projectors (9 holes, in r²SCAN). Between our thin slabs of one compound, the distance of the substrate's own lines from each other varies by up to about 0.4 eV (0.7 in SrTiO₃). No shift of a surface species from a free molecule was checked against measurements, and such a one also has the error of the face's vacuum level. The lines are for this coverage, and include the field of the species in the other cells. In three PBEsol tests outside metals, a quarter of the coverage moved a line by 0.14 to 0.37 eV, or 14 to 27% of the species' change to the vacuum level. A line also depends on its structure: bonds 0.02 Å shorter moved one molecule's Hf 4f by 0.22 eV.", "substrate": {"about": "Its own lines are of a hole on one atom near the clean slab's middle, which is only 6 Å under its outermost atoms, moved by their initial-state shifts to the mean of that element's atoms there.", "binding_energy_eV": {"Si 2p3/2": {"r²SCAN": 103.64, "HSE06": 103.74, "PBEsol": 103.76}, "Ge 3d5/2": {"r²SCAN": 33.32, "HSE06": 33.42, "PBEsol": 33.37}}, "standard_deviation_of_those_atoms'_levels_in_r²SCAN_eV": {"Si": 0.15, "Ge": 0.1}, "electronic_permittivity_in_the_slab's_middle_in_r²SCAN": 12.2, "change_of_the_vacuum_level_from_the_clean_face's_in_r²SCAN_eV": -0.21}, "lines": [{"line": "Zn 2p3/2", "atom": "Zn1", "which_is": "Zn in C2H5Zn, bonded to C, and to O of the surface", "atoms_like_it_with_itself": 1, "bond_lengths_ang": {"C": [1.91], "surface O": [1.78]}, "height_over_the_clean_face's_outermost_heavy_atom_ang": 0.9, "binding_energy_eV": {"r²SCAN": 1027.54, "HSE06": 1027.59, "PBEsol": 1027.42}, "shifts": [{"from": "free ZnEt2's Zn bonded to 2 C", "eV": {"r²SCAN": -0.88, "HSE06": -0.81, "PBEsol": -0.95}, "initial-state_part_in_r²SCAN_eV": 0.55, "final-state_part_in_r²SCAN_eV": -1.43}], "in_r²SCAN": {"bader_charge_without_and_with_the_hole_e": [0.94, 1.47], "species'_gain_of_bader_electrons_with_the_hole": 0.27, "correction_for_the_hole's_images_already_included_eV": 2.86}}, {"line": "C 1s", "atom": "C2", "which_is": "C in C2H5Zn, bonded to 2 H, C and Zn", "atoms_like_it_with_itself": 1, "bond_lengths_ang": {"H": [1.09, 1.09], "C": [1.53], "Zn": [1.91]}, "height_over_the_clean_face's_outermost_heavy_atom_ang": 2.0, "binding_energy_eV": {"r²SCAN": 288.93, "HSE06": 288.93, "PBEsol": 289.06}, "shifts": [{"from": "free ZnEt2's C bonded to 2 H, C and Zn", "eV": {"r²SCAN": -0.52, "HSE06": -0.53, "PBEsol": -0.55}, "initial-state_part_in_r²SCAN_eV": 0.79, "final-state_part_in_r²SCAN_eV": -1.31}], "in_r²SCAN": {"bader_charge_without_and_with_the_hole_e": [-0.28, -1.15], "species'_gain_of_bader_electrons_with_the_hole": 0.19, "correction_for_the_hole's_images_already_included_eV": 3.08}}, {"line": "C 1s", "atom": "C3", "which_is": "C in C2H5Zn, bonded to 3 H and C", "atoms_like_it_with_itself": 1, "bond_lengths_ang": {"H": [1.09, 1.09, 1.09], "C": [1.53]}, "height_over_the_clean_face's_outermost_heavy_atom_ang": 2.5, "binding_energy_eV": {"r²SCAN": 289.71, "HSE06": 289.73, "PBEsol": 289.73}, "shifts": [{"from": "free ZnEt2's C bonded to 3 H and C", "eV": {"r²SCAN": -0.66, "HSE06": -0.64, "PBEsol": -0.68}, "initial-state_part_in_r²SCAN_eV": 0.61, "final-state_part_in_r²SCAN_eV": -1.27}], "in_r²SCAN": {"bader_charge_without_and_with_the_hole_e": [0.07, -1.09], "species'_gain_of_bader_electrons_with_the_hole": 0.13, "correction_for_the_hole's_images_already_included_eV": 3.2}}, {"line": "O 1s", "atom": "O4", "which_is": "surface O bonded to Si, and to Zn of the species", "atoms_like_it_with_itself": 1, "bond_lengths_ang": {"Si": [1.62], "species Zn": [1.78]}, "height_over_the_clean_face's_outermost_heavy_atom_ang": 0.0, "binding_energy_eV": {"r²SCAN": 535.0, "HSE06": 534.93, "PBEsol": 535.11}, "in_r²SCAN": {"bader_charge_without_and_with_the_hole_e": [-1.46, -0.86], "correction_for_the_hole's_images_already_included_eV": 2.64}}], "agreement_of_the_functionals": {"shifts_whose_sign_they_agree_on": 3, "shifts_whose_sign_they_disagree_on": 0, "their_mean_span": "0.07 eV, or 10% of the shifts' mean size"}, "clean_face's_top_atoms'_binding_energies_in_r²SCAN_eV": ["O bonded to H and Si, 0.0 Å deep: 536.54"], "structure": {"about": "In Å, with z along the outward normal. The atoms with lines are numbered, and the rest of the species and the slab's nearest atoms follow.", "cell_ang": [[11.067, 0.0, 0.0], [0.0, 11.067, 0.0], [0.0, 0.0, 24.0]], "atoms": ["Zn1 0.00 0.00 0.00", "C2 -0.12 -1.56 1.09", "C3 1.21 -2.13 1.59", "O4 0.16 1.54 -0.88", "H 1.06 -3.07 2.13", "H 1.91 -2.32 0.78", "H 1.72 -1.44 2.27", "H -0.77 -1.31 1.93", "H -0.66 -2.30 0.50", "Si -0.18 2.00 -2.39", "H 1.01 -3.75 -0.37", "H 3.17 -1.50 -1.01", "O 0.35 -4.10 -0.97", "H -2.52 -0.99 -0.99", "Ge -1.07 0.23 -3.75", "Ge -1.91 3.74 -2.46", "Ge 1.63 2.95 -3.63"]}, "run_times": ["the ground state of a slab in VASP, in PBEsol and then r²SCAN, with its answer to a field (91 atoms): 1,219 s on 16 vCPUs (AMD EPYC).", "the ground state of a slab in VASP, in PBEsol and then r²SCAN and then HSE06 (91 atoms): 1,591 s on 16 vCPUs (AMD EPYC).", "a core hole of a slab in VASP, in PBEsol and then r²SCAN, 4 runs (91 atoms): 417 to 632 s each on 16 vCPUs (AMD EPYC, Intel Xeon).", "a core hole of a slab in VASP, in PBEsol and then r²SCAN and then HSE06, 4 runs (91 atoms): 719 to 1,400 s each on 16 vCPUs (Intel Xeon)."]}